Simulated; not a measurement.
{"formula": "C8H10Mn3N8O10", "space_group": "P2_1/c", "property": "phonon spectrum", "method": {"name": "harmonic phonons by finite displacements in r²SCAN+rVV10", "program": "The DFT code for the forces and phonopy 4.13 for the interpolation, with our own scripts for the force constants and sums", "known_error": "In our tests of r²SCAN on magnetic insulators, mostly with a U, the highest optical frequency at Γ, without any longitudinal shift, was typically 1% from the measured one and at worst 35% (17 crystals), and the entropy, which lacks the spins' part, up to 22% too low (4)."}, "notes": ["The force constants are from frozen waves at 8 distinct wavevectors, on a superlattice that is at least 13 Å across.", "The LO–TO splitting is from Born charges and ε∞ found by perturbation theory with PBEsol+U, on the crystal as relaxed in PBEsol+U, with a U of 3.9 eV on Mn, so the longitudinal modes and the highest frequency are less sure than the rest.", "The optical frequencies at Γ are without the shift of the longitudinal modes.", "The sums over the modes are given whether or not the crystal survives to each temperature, and leave out anharmonicity, thermal expansion and the spins' part.", "An instability between the calculated wavevectors could be missed, as could a weak one to a uniform strain.", "The Debye temperature is that of a Debye spectrum with the same mean frequency, and can lie far from the usual one, which rests on the sound waves.", "The dispersion's lines are in the reciprocal axes of the conventional cell, and run from Γ up to the wave that doubles the primitive cell. A point with * is interpolated, which is least sure for the lowest branches, and can make a real mode imaginary. At ζ = 0 the longitudinal modes have their shift for that direction. Only the lowest and the highest modes are listed, and … stands for the rest.", "Wavevectors q are in the reciprocal axes of the conventional cell.", "The remaining notes are on the crystal's structure and ground state.", "Without a U, the gap in r²SCAN+rVV10 of a compound with moments on an open d shell can be several times too narrow.", "r²SCAN+rVV10 can choose the wrong magnetic order, or give one to a crystal that really has none."], "caution": "The crystal's structure or ground state is in some doubt; see the notes after the results.", "structure": {"cell": {"a": 11.999, "b": 9.378, "c": 6.931, "beta": 97.44}, "sites": [["Mn", "2a", 0, 0, 0], ["Mn", "4e", 0.3829, 0.0068, 0.6257], ["C", "4e", 0.222, 0.0472, 0.2427], ["C", "4e", 0.2313, 0.6027, 0.6786], ["C", "4e", 0.3083, 0.7138, 0.7194], ["C", "4e", 0.4214, 0.7292, 0.8272], ["O", "4e", 0.1384, 0.1172, 0.1679], ["O", "4e", 0.2956, 0.0975, 0.3737], ["O", "4e", 0.3548, 0.1286, 0.8725], ["O", "4e", 0.4679, 0.6214, 0.9143], ["O", "4e", 0.4671, 0.6494, 0.3302], ["N", "4e", 0.0573, 0.0773, 0.7249], ["N", "4e", 0.1407, 0.6601, 0.5705], ["N", "4e", 0.1582, 0.7021, 0.0475], ["N", "4e", 0.2593, 0.6679, 0.1361], ["H", "4e", -0.0102, 0.1062, 0.6275], ["H", "4e", 0.1004, 0.0019, 0.6597], ["H", "4e", 0.1065, 0.1662, 0.7432], ["H", "4e", 0.3254, 0.2272, 0.8648], ["H", "4e", 0.4157, 0.1299, 0.9821]], "relaxed_in": "r²SCAN+rVV10", "starting_structure": "a measured one from the Crystallography Open Database"}, "values": {"has_imaginary_modes": false, "highest_frequency_cm-1": 3533, "optical_frequencies_at_gamma_cm-1": [52, 53, 63, 71, 75, 78, 87, 88, 91, 92, 98, 106, 107, 117, 119, 121, 126, 127, 132, 134, 134, 138, 140, 142, 142, 144, 147, 153, 154, 154, 156, 156, 157, 161, 164, 166, 167, 168, 177, 178, 179, 181, 183, 189, 194, 196, 197, 201, 202, 205, 209, 212, 217, 220, 225, 229, 230, 234, 235, 242, 244, 245, 247, 253, 257, 264, 265, 270, 271, 280, 283, 286, 288, 295, 296, 303, 304, 315, 319, 320, 323, 333, 333, 338, 349, 353, 356, 390, 391, 398, 400, 438, 442, 448, 449, 456, 458, 463, 468, 540, 543, 543, 547, 552, 563, 578, 580, 587, 596, 596, 603, 634, 639, 640, 645, 652, 653, 655, 657, 662, 662, 663, 664, 718, 720, 721, 722, 751, 765, 776, 782, 792, 793, 796, 801, 805, 807, 812, 813, 820, 821, 823, 827, 830, 836, 837, 843, 855, 859, 867, 870, 1058, 1058, 1060, 1060, 1143, 1144, 1144, 1146, 1165, 1166, 1166, 1168, 1218, 1223, 1223, 1224, 1228, 1231, 1235, 1246, 1294, 1294, 1295, 1296, 1371, 1371, 1373, 1373, 1385, 1387, 1391, 1393, 1422, 1424, 1426, 1429, 1528, 1534, 1537, 1540, 1550, 1555, 1559, 1574, 1577, 1579, 1595, 1620, 1631, 1631, 1648, 1659, 1668, 1668, 1690, 1690, 1699, 1699, 1700, 1712, 3251, 3253, 3260, 3266, 3378, 3380, 3382, 3383, 3387, 3389, 3389, 3393, 3468, 3468, 3470, 3472, 3522, 3523, 3526, 3527], "highest_longitudinal_frequency_at_gamma_cm-1": 3533, "frequencies_at_zone_boundary_cm-1": {"q = (1/2, 0, 0)": [30, 36, 40, 49, 61, 68, 70, 76, 77, 78, 87, 97, 100, 101, 104, 104, 114, 114, 117, 120, 121, 127, 132, 134, 136, 140, 142, 144, 145, 149, 153, 153, 154, 156, 158, 159, 163, 164, 164, 165, 172, 176, 178, 179, 181, 184, 189, 195, 196, 198, 201, 204, 208, 214, 216, 218, 221, 222, 225, 230, 231, 237, 238, 241, 250, 250, 255, 256, 265, 268, 269, 277, 278, 283, 288, 291, 300, 304, 304, 306, 308, 322, 324, 328, 331, 331, 340, 352, 353, 354, 390, 391, 397, 399, 441, 444, 447, 448, 454, 458, 463, 467, 543, 543, 544, 546, 552, 563, 579, 580, 587, 596, 597, 615, 633, 639, 640, 645, 652, 653, 656, 657, 663, 663, 663, 663, 718, 719, 721, 722, 751, 774, 775, 782, 792, 793, 796, 801, 805, 807, 812, 814, 820, 821, 823, 827, 830, 836, 837, 845, 854, 858, 867, 871, 1058, 1058, 1060, 1060, 1143, 1144, 1145, 1146, 1166, 1166, 1167, 1167, 1218, 1223, 1224, 1224, 1228, 1231, 1236, 1246, 1294, 1295, 1295, 1296, 1371, 1371, 1373, 1373, 1385, 1387, 1392, 1395, 1422, 1423, 1426, 1435, 1533, 1534, 1538, 1539, 1555, 1555, 1559, 1572, 1580, 1595, 1599, 1619, 1632, 1632, 1648, 1659, 1668, 1671, 1688, 1696, 1698, 1698, 1700, 1713, 3253, 3254, 3261, 3265, 3378, 3380, 3382, 3383, 3387, 3389, 3392, 3399, 3468, 3468, 3470, 3475, 3522, 3523, 3526, 3528], "q = (0, 1/2, 0)": [39, 39, 53, 53, 61, 61, 75, 75, 86, 86, 90, 90, 102, 102, 104, 104, 119, 119, 123, 123, 128, 128, 131, 131, 137, 137, 145, 145, 146, 146, 147, 147, 154, 154, 160, 160, 162, 162, 167, 167, 170, 170, 178, 178, 188, 188, 190, 190, 194, 194, 205, 205, 211, 211, 214, 214, 223, 223, 227, 227, 234, 234, 245, 245, 246, 246, 255, 255, 265, 265, 277, 277, 281, 281, 286, 286, 296, 296, 308, 308, 316, 316, 323, 323, 331, 331, 346, 346, 353, 353, 390, 390, 396, 396, 440, 440, 448, 448, 459, 459, 467, 467, 542, 542, 546, 546, 558, 558, 580, 580, 590, 590, 602, 602, 637, 637, 644, 644, 652, 652, 655, 655, 662, 662, 664, 664, 719, 719, 722, 722, 756, 756, 778, 778, 793, 793, 801, 801, 808, 808, 812, 812, 821, 821, 825, 825, 829, 829, 840, 840, 860, 860, 869, 869, 1058, 1058, 1060, 1060, 1143, 1143, 1145, 1145, 1166, 1166, 1168, 1168, 1221, 1221, 1224, 1224, 1228, 1228, 1242, 1242, 1294, 1294, 1296, 1296, 1371, 1371, 1373, 1373, 1387, 1387, 1392, 1392, 1425, 1425, 1433, 1433, 1532, 1532, 1541, 1541, 1549, 1549, 1575, 1575, 1580, 1580, 1612, 1612, 1632, 1632, 1652, 1652, 1671, 1671, 1691, 1691, 1698, 1698, 1708, 1708, 3251, 3251, 3278, 3278, 3379, 3379, 3382, 3382, 3388, 3388, 3391, 3391, 3469, 3469, 3470, 3470, 3523, 3523, 3530, 3530], "q = (1/2, 1/2, 1/2)": [42, 42, 51, 51, 66, 66, 75, 75, 81, 81, 94, 94, 103, 103, 105, 105, 116, 116, 124, 124, 125, 125, 133, 133, 139, 139, 144, 144, 146, 146, 150, 150, 156, 156, 156, 156, 161, 161, 165, 165, 174, 174, 177, 177, 181, 181, 185, 185, 199, 199, 201, 201, 209, 209, 218, 218, 222, 222, 236, 236, 239, 239, 244, 244, 252, 252, 256, 256, 268, 268, 270, 270, 271, 271, 281, 281, 294, 294, 308, 308, 317, 317, 322, 322, 334, 334, 343, 343, 356, 356, 391, 391, 399, 399, 440, 440, 448, 448, 459, 459, 467, 467, 541, 541, 546, 546, 563, 563, 574, 574, 593, 593, 602, 602, 637, 637, 643, 643, 653, 653, 654, 654, 662, 662, 664, 664, 720, 720, 720, 720, 766, 766, 767, 767, 794, 794, 797, 797, 808, 808, 812, 812, 824, 824, 825, 825, 827, 827, 843, 843, 859, 859, 870, 870, 1059, 1059, 1059, 1059, 1144, 1144, 1144, 1144, 1166, 1166, 1166, 1166, 1222, 1222, 1224, 1224, 1229, 1229, 1243, 1243, 1294, 1294, 1296, 1296, 1372, 1372, 1372, 1372, 1389, 1389, 1389, 1389, 1424, 1424, 1428, 1428, 1534, 1534, 1542, 1542, 1558, 1558, 1565, 1565, 1584, 1584, 1601, 1601, 1631, 1631, 1651, 1651, 1671, 1671, 1692, 1692, 1698, 1698, 1703, 1703, 3258, 3258, 3261, 3261, 3379, 3379, 3384, 3384, 3389, 3389, 3389, 3389, 3468, 3468, 3470, 3470, 3523, 3523, 3528, 3528], "q = (1/2, 1/2, 0)": [44, 44, 50, 50, 61, 61, 75, 75, 89, 89, 92, 92, 100, 100, 108, 108, 118, 118, 123, 123, 126, 126, 131, 131, 135, 135, 144, 144, 146, 146, 152, 152, 156, 156, 161, 161, 162, 162, 167, 167, 169, 169, 179, 179, 184, 184, 190, 190, 196, 196, 201, 201, 208, 208, 213, 213, 225, 225, 229, 229, 233, 233, 241, 241, 248, 248, 257, 257, 268, 268, 274, 274, 278, 278, 286, 286, 299, 299, 309, 309, 317, 317, 328, 328, 329, 329, 344, 344, 353, 353, 390, 390, 394, 394, 443, 443, 447, 447, 457, 457, 467, 467, 543, 543, 545, 545, 557, 557, 580, 580, 590, 590, 604, 604, 636, 636, 645, 645, 652, 652, 656, 656, 663, 663, 663, 663, 719, 719, 722, 722, 757, 757, 778, 778, 793, 793, 801, 801, 808, 808, 812, 812, 821, 821, 826, 826, 829, 829, 840, 840, 858, 858, 870, 870, 1058, 1058, 1060, 1060, 1143, 1143, 1145, 1145, 1166, 1166, 1168, 1168, 1222, 1222, 1223, 1223, 1228, 1228, 1242, 1242, 1295, 1295, 1296, 1296, 1371, 1371, 1372, 1372, 1386, 1386, 1393, 1393, 1423, 1423, 1434, 1434, 1532, 1532, 1541, 1541, 1549, 1549, 1570, 1570, 1584, 1584, 1615, 1615, 1632, 1632, 1651, 1651, 1671, 1671, 1692, 1692, 1698, 1698, 1708, 1708, 3251, 3251, 3277, 3277, 3379, 3379, 3383, 3383, 3388, 3388, 3392, 3392, 3469, 3469, 3470, 3470, 3523, 3523, 3529, 3529], "q = (0, 1/2, 1/2)": [47, 47, 52, 52, 65, 65, 79, 79, 86, 86, 93, 93, 94, 94, 107, 107, 116, 116, 120, 120, 127, 127, 133, 133, 140, 140, 147, 147, 148, 148, 154, 154, 156, 156, 158, 158, 161, 161, 163, 163, 166, 166, 177, 177, 186, 186, 187, 187, 195, 195, 197, 197, 205, 205, 217, 217, 227, 227, 234, 234, 238, 238, 250, 250, 251, 251, 258, 258, 266, 266, 269, 269, 271, 271, 279, 279, 298, 298, 309, 309, 314, 314, 328, 328, 328, 328, 344, 344, 356, 356, 393, 393, 397, 397, 443, 443, 446, 446, 457, 457, 468, 468, 543, 543, 544, 544, 563, 563, 574, 574, 593, 593, 602, 602, 637, 637, 644, 644, 653, 653, 654, 654, 662, 662, 664, 664, 719, 719, 721, 721, 766, 766, 767, 767, 794, 794, 797, 797, 807, 807, 812, 812, 824, 824, 825, 825, 827, 827, 843, 843, 858, 858, 871, 871, 1059, 1059, 1059, 1059, 1144, 1144, 1144, 1144, 1166, 1166, 1166, 1166, 1222, 1222, 1223, 1223, 1229, 1229, 1243, 1243, 1294, 1294, 1296, 1296, 1372, 1372, 1372, 1372, 1387, 1387, 1390, 1390, 1423, 1423, 1430, 1430, 1535, 1535, 1541, 1541, 1559, 1559, 1561, 1561, 1589, 1589, 1598, 1598, 1631, 1631, 1651, 1651, 1671, 1671, 1692, 1692, 1699, 1699, 1703, 1703, 3257, 3257, 3262, 3262, 3380, 3380, 3385, 3385, 3388, 3388, 3389, 3389, 3469, 3469, 3470, 3470, 3523, 3523, 3528, 3528], "q = (0, 0, 1/2)": [47, 47, 51, 51, 59, 59, 76, 76, 84, 84, 90, 90, 96, 96, 106, 106, 113, 113, 124, 124, 127, 127, 131, 131, 140, 140, 144, 144, 147, 147, 152, 152, 154, 154, 160, 160, 161, 161, 165, 165, 172, 172, 174, 174, 180, 180, 184, 184, 195, 195, 206, 206, 211, 211, 213, 213, 221, 221, 236, 236, 240, 240, 244, 244, 250, 250, 257, 257, 265, 265, 269, 269, 274, 274, 278, 278, 302, 302, 305, 305, 319, 319, 327, 327, 332, 332, 351, 351, 356, 356, 391, 391, 399, 399, 442, 442, 449, 449, 455, 455, 465, 465, 542, 542, 545, 545, 563, 563, 573, 573, 592, 592, 603, 603, 636, 636, 642, 642, 652, 652, 656, 656, 662, 662, 664, 664, 719, 719, 721, 721, 764, 764, 771, 771, 794, 794, 800, 800, 803, 803, 817, 817, 822, 822, 825, 825, 829, 829, 845, 845, 856, 856, 870, 870, 1059, 1059, 1059, 1059, 1144, 1144, 1145, 1145, 1166, 1166, 1166, 1166, 1222, 1222, 1224, 1224, 1229, 1229, 1243, 1243, 1294, 1294, 1296, 1296, 1371, 1371, 1372, 1372, 1387, 1387, 1391, 1391, 1423, 1423, 1426, 1426, 1532, 1532, 1542, 1542, 1554, 1554, 1569, 1569, 1587, 1587, 1598, 1598, 1631, 1631, 1652, 1652, 1669, 1669, 1692, 1692, 1697, 1697, 1705, 1705, 3256, 3256, 3257, 3257, 3379, 3379, 3384, 3384, 3388, 3388, 3392, 3392, 3468, 3468, 3471, 3471, 3522, 3522, 3527, 3527], "q = (1/2, 0, 1/2)": [47, 47, 53, 53, 57, 57, 64, 64, 77, 77, 90, 90, 102, 102, 110, 110, 114, 114, 122, 122, 125, 125, 138, 138, 140, 140, 142, 142, 149, 149, 151, 151, 156, 156, 157, 157, 159, 159, 168, 168, 174, 174, 179, 179, 182, 182, 183, 183, 194, 194, 204, 204, 210, 210, 214, 214, 217, 217, 236, 236, 238, 238, 246, 246, 250, 250, 257, 257, 265, 265, 270, 270, 272, 272, 281, 281, 298, 298, 304, 304, 317, 317, 325, 325, 333, 333, 351, 351, 358, 358, 392, 392, 399, 399, 439, 439, 449, 449, 457, 457, 465, 465, 540, 540, 546, 546, 563, 563, 574, 574, 592, 592, 603, 603, 636, 636, 642, 642, 652, 652, 656, 656, 662, 662, 664, 664, 719, 719, 721, 721, 764, 764, 771, 771, 794, 794, 800, 800, 803, 803, 816, 816, 822, 822, 825, 825, 829, 829, 844, 844, 857, 857, 869, 869, 1059, 1059, 1059, 1059, 1144, 1144, 1145, 1145, 1166, 1166, 1166, 1166, 1222, 1222, 1224, 1224, 1229, 1229, 1243, 1243, 1294, 1294, 1296, 1296, 1371, 1371, 1372, 1372, 1388, 1388, 1390, 1390, 1424, 1424, 1426, 1426, 1531, 1531, 1542, 1542, 1553, 1553, 1574, 1574, 1578, 1578, 1601, 1601, 1631, 1631, 1652, 1652, 1669, 1669, 1692, 1692, 1696, 1696, 1706, 1706, 3256, 3256, 3258, 3258, 3379, 3379, 3383, 3383, 3389, 3389, 3390, 3390, 3468, 3468, 3471, 3471, 3522, 3522, 3527, 3527]}, "dispersion_cm-1": {"(ζ, 0, 0)": {"ζ = 0": [0, 0, 0, 52, 53, 63, 71, 75, 78, 87, 88, 91, 92, 98, 106, 107, 117, "…", 3476, 3522, 3523, 3526, 3529], "ζ = 1/4*": [17, 23, 41, 46, 54, 63, 70, 71, 79, 81, 90, 93, 98, 99, 101, "…", 3476, 3522, 3523, 3526, 3529], "ζ = 1/2": [30, 36, 40, 49, 61, 67, 70, 76, 77, 78, 87, 97, 100, 101, 104, "…", 3475, 3522, 3523, 3526, 3528]}, "(0, ζ, 0)": {"ζ = 0": [0, 0, 0, 52, 53, 63, 73, 75, 78, 87, 88, 91, 93, 97, 106, 107, 117, "…", 3472, 3522, 3523, 3527, 3533], "ζ = 1/4*": [20, 30, 50, 53, 54, 61, 69, 77, 82, 84, 85, 90, 100, 101, 108, "…", 3471, 3522, 3523, 3528, 3532], "ζ = 1/2": [39, 39, 53, 53, 61, 61, 75, 75, 86, 86, 90, 90, 102, 102, 103, 103, 119, 119, 123, 123, 128, 128, 131, 131, 137, 137, 145, 145, 146, 146, "…", 3391, 3391, 3469, 3469, 3470, 3470, 3523, 3523, 3530, 3530]}, "(0, 0, ζ)": {"ζ = 0": [0, 0, 0, 52, 53, 63, 71, 76, 78, 87, 88, 91, 92, 98, 106, 107, 117, "…", 3473, 3522, 3523, 3526, 3527], "ζ = 1/4*": [26, 30, 52, 55, 58, 64, 69, 71, 80, 84, 84, 90, 97, 102, 103, "…", 3472, 3522, 3522, 3527, 3527], "ζ = 1/2": [47, 47, 51, 51, 59, 59, 76, 76, 84, 84, 90, 90, 96, 96, 106, 106, 113, 113, 124, 124, 127, 127, 131, 131, 140, 140, 144, 144, 147, 147, "…", 3392, 3392, 3468, 3468, 3471, 3471, 3522, 3522, 3527, 3527]}}, "density_of_states": {"bin_width_cm-1": 200, "percent_of_modes": [21, 19, 8, 11, 7, 5, 9, 6, 6, 0, 0, 0, 0, 0, 0, 0, 5, 3]}, "mean_frequency_cm-1": 906, "mean_frequency_by_element_cm-1": {"Mn": 182, "C": 948, "O": 480, "N": 679, "H": 1696}, "debye_temperature_of_the_mean_frequency_K": 1737, "widest_gap_cm-1": 1538, "branch_groups": [{"branches": 90, "range_cm-1": [0, 364], "kinetic_energy_percent": {"O": 38, "N": 23, "Mn": 19, "C": 11}}, {"branches": 4, "range_cm-1": [389, 401], "kinetic_energy_percent": {"O": 70, "Mn": 13}}, {"branches": 8, "range_cm-1": [438, 468], "kinetic_energy_percent": {"O": 68, "N": 17, "C": 13}}, {"branches": 6, "range_cm-1": [540, 564], "kinetic_energy_percent": {"O": 39, "H": 31, "N": 21}}, {"branches": 2, "range_cm-1": [573, 580], "kinetic_energy_percent": {"H": 87, "N": 10}}, {"branches": 4, "range_cm-1": [587, 615], "kinetic_energy_percent": {"H": 87, "N": 11}}, {"branches": 12, "range_cm-1": [633, 664], "kinetic_energy_percent": {"C": 34, "H": 32, "N": 19, "O": 15}}, {"branches": 4, "range_cm-1": [718, 722], "kinetic_energy_percent": {"N": 80, "C": 15}}, {"branches": 4, "range_cm-1": [751, 782], "kinetic_energy_percent": {"H": 74, "C": 13}}, {"branches": 16, "range_cm-1": [792, 846], "kinetic_energy_percent": {"C": 47, "H": 27, "O": 22}}, {"branches": 2, "range_cm-1": [854, 860], "kinetic_energy_percent": {"O": 59, "C": 25, "H": 10}}, {"branches": 2, "range_cm-1": [867, 871], "kinetic_energy_percent": {"O": 58, "C": 23, "H": 14}}, {"branches": 4, "range_cm-1": [1058, 1060], "kinetic_energy_percent": {"N": 81, "C": 18}}, {"branches": 4, "range_cm-1": [1143, 1147], "kinetic_energy_percent": {"N": 80, "O": 12}}, {"branches": 4, "range_cm-1": [1165, 1168], "kinetic_energy_percent": {"C": 43, "N": 38, "O": 18}}, {"branches": 8, "range_cm-1": [1218, 1246], "kinetic_energy_percent": {"N": 54, "H": 42}}, {"branches": 4, "range_cm-1": [1294, 1296], "kinetic_energy_percent": {"C": 49, "N": 41}}, {"branches": 4, "range_cm-1": [1371, 1373], "kinetic_energy_percent": {"C": 58, "N": 28, "O": 14}}, {"branches": 4, "range_cm-1": [1385, 1396], "kinetic_energy_percent": {"C": 61, "O": 31}}, {"branches": 4, "range_cm-1": [1422, 1437], "kinetic_energy_percent": {"C": 81, "O": 14}}, {"branches": 12, "range_cm-1": [1528, 1620], "kinetic_energy_percent": {"C": 77, "O": 18}}, {"branches": 2, "range_cm-1": [1631, 1633], "kinetic_energy_percent": {"H": 93}}, {"branches": 2, "range_cm-1": [1648, 1659], "kinetic_energy_percent": {"H": 90}}, {"branches": 2, "range_cm-1": [1668, 1672], "kinetic_energy_percent": {"H": 89}}, {"branches": 6, "range_cm-1": [1688, 1713], "kinetic_energy_percent": {"H": 91}}, {"branches": 4, "range_cm-1": [3251, 3291], "kinetic_energy_percent": {"H": 94}}, {"branches": 8, "range_cm-1": [3378, 3410], "kinetic_energy_percent": {"H": 96}}, {"branches": 4, "range_cm-1": [3467, 3477], "kinetic_energy_percent": {"H": 92}}, {"branches": 4, "range_cm-1": [3522, 3533], "kinetic_energy_percent": {"H": 92}}], "zero_point_energy_meV_per_atom": 168.4, "vibrational_free_energy_meV_per_atom": {"50 K": 168, "100 K": 167, "200 K": 160, "298 K": 149, "600 K": 90, "1000 K": -31}, "vibrational_entropy_J_per_K_mol_atoms": {"50 K": 1.1, "100 K": 3.7, "200 K": 8.9, "298 K": 13.3, "600 K": 23.8, "1000 K": 33.7}, "isochoric_heat_capacity_J_per_K_mol_atoms": {"50 K": 2.2, "100 K": 5.5, "200 K": 9.6, "298 K": 12.4, "600 K": 17.7, "1000 K": 20.8}, "isochoric_specific_heat_at_298_K_J_per_g_K": 0.892, "mean_on_site_force_constant_N_per_m": {"Mn": 143, "C": 817, "O": 435, "N": 649, "H": 261}, "rms_displacement_along_one_axis_at_298_K_Å": {"Mn": 0.117, "C": 0.106, "O": 0.135, "N": 0.125, "H": 0.213}, "rms_displacement_along_one_axis_at_0_K_Å": {"Mn": 0.05, "C": 0.056, "O": 0.069, "N": 0.065, "H": 0.151}, "rms_displacement_by_axis_at_298_K_Å": {"Mn": {"a": 0.116, "b": 0.108, "c": 0.132}, "C": {"a": 0.107, "b": 0.094, "c": 0.122}, "O": {"a": 0.141, "b": 0.109, "c": 0.158}, "N": {"a": 0.119, "b": 0.118, "c": 0.139}, "H": {"a": 0.221, "b": 0.209, "c": 0.211}}}, "ground_state": {"method": "r²SCAN+rVV10", "program": "dft", "energy_above_hull_meV_per_atom": 143, "magnetic_order": "antiferromagnetic", "kind_of_order_is_decided_in_this_method": false}, "notes_on_the_results": {"notes": ["The zone's boundary is listed only where a wave doubles the cell. The softest mode there has 40% of its kinetic energy on O, 32% on Mn and 18% on C, and moves the atoms mostly along c.", "The forces are those of its calculated antiferromagnetic order at 0 K.", "The remaining notes are on the crystal's structure and ground state.", "Its volume ends 8% smaller than in the measured structure from which it began.", "The magnetic order is undecided, since the lowest states are too close to rank with confidence.", "The gap depends on the order: in r²SCAN+rVV10 and on the same k-points, another state, with a net moment of 5.0 μB per formula unit, has a gap that is 0.06 eV narrower."]}, "run_times": {"this_property": ["r²SCAN+rVV10 single point, 539 runs (spin-polarised): from 44 s (78 atoms, 32 k-points) to 11 min (156 atoms, 16 k-points) on 16 vCPUs, summing to 25 h.", "PBEsol+U single point, 2 runs (78 atoms, spin-polarised): 19 s (12 k-points) and 2.3 min (48 k-points) on 16 vCPUs (Intel Xeon).", "PBEsol+U relaxation, 2 runs (78 atoms, 12 k-points, spin-polarised): 21 s (2 steps) and 46 s (9 steps) on 16 vCPUs (Intel Xeon).", "PBEsol+U single point with band energies, 2 runs (78 atoms, 48 k-points, spin-polarised): 1.8 min (bands at 82 k-points) and 2.0 min (bands at 59 k-points) on 16 vCPUs (Intel Xeon).", "PBEsol+U DFPT permittivity and Born charges with their ground state (78 atoms, 24 k-points, further k-points of its own for the field's response, spin-polarised): 4.3 min on 16 vCPUs (Intel Xeon).", "phonopy, phonon spectrum and thermal properties from given force constants (78 atoms): 26 s on 4 vCPUs (AMD EPYC).", "phonopy, phonon density of states from given force constants (78 atoms): 5 s on 4 vCPUs (AMD EPYC).", "phonopy, phonon dispersion from given force constants (78 atoms): 4 s on 4 vCPUs (AMD EPYC).", "Together these used 409 vCPU-hours."]}}